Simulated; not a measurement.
{"formula": "Y6P2Se3S", "space_group": "C2/m", "property": "electric field gradients and quadrupole couplings", "method": {"name": "r²SCAN", "program": "dft", "known_error": "In our tests on 74 crystals, 83 quadrupole couplings of various elements lay typically 10% from the measured ones, and within 25% four times in five, though small ones can be far off."}, "notes": ["The gradients are for atoms at rest. Vzz is the tensor's principal value of largest size. A coupling is the size of eQVzz/h, for the isotope's tabulated quadrupole moment Q (Stone, IAEA, INDC(NDS)-0833, 2021). A site's number counts its element's sites in the structure's order."], "caution": "Some of these results are doubtful; see the notes after them.", "values": {"sites": {"Y1": {"Vzz_1e21_V_per_m2": 3.69, "asymmetry": 0.13}, "Y2": {"Vzz_1e21_V_per_m2": 0.56, "asymmetry": 0.46}, "Y3": {"Vzz_1e21_V_per_m2": -3.5, "asymmetry": 0.02}, "P": {"Vzz_1e21_V_per_m2": 0.26, "asymmetry": 0.62}, "Se1": {"Vzz_1e21_V_per_m2": 1.43, "asymmetry": 0.09}, "Se2": {"Vzz_1e21_V_per_m2": 0.98, "asymmetry": 0.52}, "S": {"Vzz_1e21_V_per_m2": -0.37, "asymmetry": 0.02, "Vzz_axis": "at 60° to its shortest bond (to Y)", "isotope": "33S", "quadrupole_coupling_size_MHz": 0.623, "highest_NQR_line_MHz": 0.311}}}, "structure": {"cell": {"a": 17.652, "b": 4.007, "c": 8.115, "beta": 104.4}, "sites": [["Y", "4i", 0.1639, 0, 0.599], ["Y", "4i", 0.1724, 0, 0.0704], ["Y", "4i", 0.4935, 0, 0.2597], ["P", "4i", 0.3339, 0, 0.168], ["Se", "2a", 0, 0, 0], ["Se", "4i", 0.3348, 0, 0.6661], ["S", "2c", 0, 0, 0.5]], "relaxed_in": "r²SCAN", "starting_structure": "a calculated one from the Alexandria database"}, "ground_state": {"method": "r²SCAN", "program": "dft", "energy_above_hull_meV_per_atom": 3, "magnetic_order": "none"}, "notes_on_the_results": {"notes": ["At S, a coarser mesh of k-points changes the gradient by 7%.", "By Löwdin's projections, S's p orbital along the axis of Vzz holds 1.57 electrons, and the two across it 1.58 each on average. These counts move charge from anions to cations, so they compare only between sites with like neighbours, and to about 0.03 electron. In our tests an imbalance of under 0.2 electron followed the gradient poorly.", "At Y1, Y2, Y3, P, Se1 and Se2, a coarser mesh of k-points may change the gradient by up to a quarter, or by 0.04 × 10²¹ V/m² where it is small."]}, "run_times": {"this_property": ["r²SCAN single point with electric field gradients, 2 runs (12 atoms): 11 s (288 k-points) and 25 s (756 k-points) on 16 vCPUs (AMD EPYC).", "r²SCAN single point (12 atoms, 288 k-points): 19 s on 16 vCPUs (AMD EPYC).", "Together these used 15 vCPU-minutes."]}}